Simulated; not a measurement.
{"formula": "Pb2PoS", "space_group": "R-3m", "property": "relaxed structure and formation energy", "method": {"name": "r²SCAN+rVV10", "program": "dft", "known_error": "On compounds with a large volume per atom in our tests, it missed measured formation enthalpies by 0.06 eV per atom and volumes by 1.7% on average."}, "notes": ["A learned potential took the relaxation's first steps, and DFT finished it. No distortion of lower symmetry was looked for, except any that an order of spins or orbitals brings, so the crystal may be unstable against one.", "The values with spin–orbit coupling rest on a further run, with no atom moved. All the others leave it out. In our tests on four compounds of Pb, formation energies lay 0.12 eV per atom below measured enthalpies on average without the coupling, and 0.03 below with it. The states at the Fermi level that it has with the coupling are averaged over about 0.1 eV.", "The hull is built from a list of measured and predicted phases of these elements, in the same method. Most of those were relaxed by a learned potential and then loosely by DFT, which in a few left the potential's cell as it was.", "Without spin–orbit coupling, which lowers free atoms of Tl, Pb, Bi and Po, the cohesive energy is too high.", "The density takes Po's mass number as 209.", "Our list of phases has no other structure of this formula, so none was compared.", "Nearly all the compounds of Po from which the hull is built are copies of like elements' compounds, so a missing competing phase is likelier than usual.", "Polonium has no stable isotope, so this crystal is radioactive.", "Without spin–orbit coupling, the gap in r²SCAN+rVV10 of a compound of Pb, Bi or Po can be far wider than the real one, as it is in PbTe and Bi₂Te₃.", "With spin–orbit coupling a gap in r²SCAN+rVV10 is usually too narrow, so it needn't be nearer the real one than the gap without."], "caution": "Some of these results are doubtful; see the notes after them.", "structure": {"cell": {"a": 4.443, "c": 21.683}, "sites": [["Pb", "6c", 0, 0, 0.2392], ["Po", "3a", 0, 0, 0], ["S", "3b", 0, 0, 0.5]], "relaxed_in": "r²SCAN+rVV10", "before_relaxation": {"source": "a guess, made by putting other elements into another crystal's structure, with its cell estimated from like compounds, by learned potentials and a fit to DFT's volumes", "space_group": "R-3m", "cell": {"a": 4.477, "c": 21.952}, "sites": [["Pb", "6c", 0, 0, 0.2377], ["Po", "3a", 0, 0, 0], ["S", "3b", 0, 0, 0.5]]}}, "values": {"formation_energy_eV_per_atom": -0.464, "energy_above_hull_meV_per_atom": 39, "cohesive_energy_eV_per_atom": 3.4, "band_gap_eV": 0.56, "gap_is_direct": false, "least_direct_gap_eV": 0.59, "density_g_per_cm3": 8.81, "volume_Å3_per_atom": 30.89, "magnetic_order": "none", "formation_energy_with_spin_orbit_eV_per_atom": -0.339, "band_gap_with_spin_orbit_eV": 0.0, "states_at_fermi_level_with_spin_orbit_per_eV_per_atom": 0.02, "dimensions_of_bonding": 3, "is_polar": false, "nearest_neighbours_Å": {"Pb–S": 3.01, "Pb–Po": 3.28}, "neighbours": {"Pb": "3 S at 3.01 Å and 3 Po at 3.28 Å", "Po": "6 Pb at 3.28 Å [octahedron, angles 85 to 95°]", "S": "6 Pb at 3.01 Å [SPb₆ octahedron, angles 85 to 95°]"}, "lowest_mixture_of_other_formulas": [{"formula": "PbPo", "space_group": "Fm-3m", "share_of_atoms": 0.5, "formation_energy_eV_per_atom": -0.334}, {"formula": "PbS", "space_group": "Fm-3m", "share_of_atoms": 0.5, "formation_energy_eV_per_atom": -0.671, "structure_is_from": "the Materials Project"}], "energy_above_that_mixture_meV_per_atom": 39}, "notes_on_the_results": {"notes": ["With a gap as narrow as this crystal's, r²SCAN+rVV10 can put the wrong valley lowest, as it does in Ge.", "Through its 3 S, Pb shares edges with 3 Pb, and corners with 9 Pb (Pb–S–Pb 95 to 180°). That count leaves out Po.", "The formation energy is relative to fcc Pb, simple cubic Po and orthorhombic S₈.", "The relaxed crystal is itself among the listed phases, one built by analogy with a form of Pb₂TeS.", "No moments survive from a start with parallel spins.", "The band gap is indirect, from Γ to the zone-boundary point k = (0, 0.5, 1). The least direct gap lies at the zone-boundary point k = (0, 0.5, 1). Here k is in the reciprocal axes of the conventional cell.", "With spin–orbit coupling it has no gap, as the valence and conduction bands overlap by at least 0.08 eV."]}, "run_times": {"relaxation_and_ground_state": ["The learned potential PET-MAD, first guess at the structure, which DFT may not use (4 atoms): 9 s on 4 vCPUs (AMD EPYC).", "r²SCAN+rVV10 single point, 2 runs (4 atoms): 10 s (108 k-points) and 21 s (75 k-points, spin-polarised) on 4 vCPUs (Intel Xeon).", "r²SCAN+rVV10 relaxation, 2 runs (4 atoms): 78 s (338 k-points, 6 steps) and 89 s (196 k-points, 10 steps) on 4 vCPUs (Intel Xeon).", "r²SCAN+rVV10 single point with band energies, 2 runs (4 atoms, 196 k-points): 16 s (bands at 19 k-points) and 20 s (bands at 98 k-points) on 4 vCPUs (Intel Xeon).", "r²SCAN+rVV10+SOC single point with band energies (4 atoms, 108 k-points, bands at 8 k-points): 39 s on 4 vCPUs (Intel Xeon).", "r²SCAN+rVV10+SOC single point with density of states (4 atoms, 1,323 k-points): 39 s on 16 vCPUs (AMD EPYC).", "Together these used 29 vCPU-minutes."]}}